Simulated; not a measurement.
{"formula": "Pd4AgAu4", "space_group": "I4/mmm", "property": "electric field gradients and quadrupole couplings", "method": {"name": "r²SCAN", "program": "our DFT code", "known_error": "These runs use's own PAW data, which differ from the ground state's."}, "notes": ["The gradients are for atoms at rest. Vzz is the tensor's principal value of largest size. A coupling is the size of eQVzz/h, for the isotope's tabulated quadrupole moment Q (Stone, IAEA, INDC(NDS)-0833, 2021).", "Spin–orbit coupling is left out, which can move the gradients at and beside Au. In our tests it moved some heavy elements' by next to nothing, and Bi's in Bi₂Se₃ by over half."], "caution": "Some of these results are doubtful; see the notes after them.", "values": {"sites": {"Pd": {"Vzz_1e21_V_per_m2": -0.07, "asymmetry": 0.52, "isotope": "105Pd", "quadrupole_coupling_size_MHz": 1.19, "highest_NQR_line_MHz": 0.34}, "Ag": {"Vzz_1e21_V_per_m2": 0.71, "asymmetry": 0.0}, "Au": {"Vzz_1e21_V_per_m2": -3.07, "asymmetry": 0.57, "Vzz_axis": "at right angles to c", "isotope": "197Au", "quadrupole_coupling_size_MHz": 40.6, "highest_NQR_line_MHz": 21.3}}}, "structure": {"cell": {"a": 8.507, "c": 4.045}, "sites": [["Pd", "8i", 0.337, 0, 0], ["Ag", "2a", 0, 0, 0], ["Au", "8h", 0.3318, 0.3318, 0]], "relaxed_in": "r²SCAN", "starting_structure": "a calculated one from the Alexandria database"}, "ground_state": {"method": "r²SCAN", "program": "our DFT code", "energy_above_hull_meV_per_atom": 13, "magnetic_order": "none"}, "notes_on_the_results": {"notes": ["By Löwdin's projections in our DFT code, Au's d orbitals hold 9.75 electrons, and dxy + dx²−y² − (dxz + dyz)/2 − dz² is +0.01, with z along the axis of Vzz. These counts move charge from anions to cations, so they compare only between sites with like neighbours, and to about 0.03 electron. A positive imbalance makes Vzz more positive, but uneven p orbitals, which aren't counted, often outweigh it.", "The gradient at Pd is what is left of large parts that cancel. In our repeats of gradients over 0.3 × 10²¹ V/m² that passed our other checks, our DFT code's and VASP's sizes differed by over a quarter at 3 of 36 sites of Pd.", "The gradient at Au is less sure than the known error says. Those of linear gold(I) were 11 to 38% too small, and those of square-planar gold(III) up to 1.9 mm/s off, most of all where the measured one is near zero.", "At Pd and Ag, a coarser mesh of k-points may change the gradient by up to a quarter, or by 0.04 × 10²¹ V/m² where it is small."]}, "run_times": {"this_property": ["Our DFT code, r²SCAN single point with electric field gradients (9 atoms, 2,880 k-points): 82 s on 4 vCPUs (Intel Xeon).", "Our DFT code, r²SCAN single point with electric field gradients on a coarser k-mesh as a check (9 atoms, 1,296 k-points): 44 s on 4 vCPUs (Intel Xeon).", "Our DFT code, r²SCAN single point (9 atoms, 648 k-points): 25 s on 4 vCPUs (AMD EPYC).", "Together these used 10 vCPU-minutes."]}}